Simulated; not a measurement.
{"formula": "AlRuIrO6", "space_group": "P-31c", "property": "magnetic moments under pressure", "method": {"name": "r²SCAN, from cells of slightly less and more volume with the shape and atoms relaxed, at 0 K", "program": "dft", "known_error": "In our tests of r²SCAN on three strongly magnetic metals, the net moment's fall with pressure was within 12% of the measured one in two of them, but three times too small in YFe₂, and in 29 crystals whose d ln m/d ln V was 1 or more, another meta-GGA found no magnetic order in half, and typically differed by a factor of two in the rest."}, "notes": ["The values leave out spin–orbit coupling.", "The remaining notes are on the crystal's structure and ground state.", "Without a U, r²SCAN can turn an insulating oxide or halide with moments into a metal.", "The magnetic orders were compared without spin–orbit coupling, which is strong on Ru, and can change which is lowest.", "r²SCAN can give a metal moments that are too large, or that the real one lacks, and can choose the wrong order."], "structure": {"cell": {"a": 4.919, "c": 8.394}, "sites": [["Al", "2c", "1/3", "2/3", 0.25], ["Ru", "2b", 0, 0, 0], ["Ir", "2d", "2/3", "1/3", 0.25], ["O", "12i", 0.0138, 0.3434, 0.1278]], "relaxed_in": "r²SCAN", "starting_structure": "a calculated one from the Alexandria database"}, "values": {"log_moment_slope_with_log_volume": 1.7, "hydrostatic_bulk_modulus_GPa": 246}, "ground_state": {"method": "r²SCAN", "program": "dft", "energy_above_hull_meV_per_atom": 82, "magnetic_order": "ferromagnetic"}, "notes_on_the_results": {"notes": ["With 2% less and more volume (steps of 0.02 in ln V), and the shape and atoms relaxed, in the same magnetic order, the pressure changes by +5.14 and −4.72 GPa, which is a bulk modulus of 246 GPa. Each 1% of volume changes a by 0.23% and c by 0.54%.", "The integral of the spin density's size, which is 0.26 μB per atom, changes by −3.50% when squeezed and by +3.31% when stretched, so d ln m/d ln V is 1.70. The net moment changes by −0.004 and +0.001 μB per formula unit."]}, "run_times": {"this_property": ["r²SCAN relaxation in a fixed cell, 5 runs (18 atoms, 600 k-points, spin-polarised): from 11 s (1 step) to 64 s (4 steps) on 16 vCPUs, summing to 2.8 min."]}}